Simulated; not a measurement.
{"formula": "H3PO4", "space_group": "P2_1/c", "property": "relaxed structure and ground state", "method": {"name": "revPBE", "program": "dft", "in_general": "The crystal is relaxed with density functional theory in a plane-wave PAW code, using revPBE, a GGA functional, with spin. DFT starts from a learned potential's guess (PET-MAD or PET-OMat) where that lies near the starting structure, and from the starting structure too where the guess goes far. A few collinear magnetic orders are tried wherever a moment survives, and the relaxation keeps the starting symmetry unless such an order lowers it. All this is at 0 K, for perfectly ordered crystals, without zero-point energy, spin–orbit coupling, a Hubbard U or long-range dispersion forces."}, "caution": "Some of these results are doubtful; see the notes after them.", "structure": {"cell": {"a": 6.115, "b": 4.959, "c": 14.419, "beta": 95.09}, "sites": [["H", "4e", 0.0051, 0.1104, 0.3111], ["H", "4e", 0.2091, 0.0658, 0.9037], ["H", "4e", 0.3973, 0.0005, 0.6797], ["P", "4e", 0.2795, 0.6877, 0.8368], ["O", "4e", 0.1538, 0.0893, 0.3478], ["O", "4e", 0.2316, 0.6854, 0.2414], ["O", "4e", 0.2109, 0.6278, 0.419], ["O", "4e", 0.4716, 0.1219, 0.6363]], "relaxed_in": "revPBE", "starting_structure": "a calculated one from the Materials Project", "before_relaxation": {"space_group": "P2_1/c", "cell": {"a": 5.748, "b": 4.732, "c": 11.495, "beta": 95.8}, "sites": [["H", "4e", 0.0158, 0.1349, 0.3232], ["H", "4e", 0.2243, 0.0757, 0.9522], ["H", "4e", 0.3652, 0.0075, 0.6711], ["P", "4e", 0.2914, 0.6886, 0.8609], ["O", "4e", 0.1715, 0.1027, 0.3732], ["O", "4e", 0.2171, 0.6781, 0.2443], ["O", "4e", 0.2274, 0.6299, 0.4655], ["O", "4e", 0.4427, 0.1413, 0.618]]}}, "values": {"volume_Å3_per_atom": 13.61, "density_g_per_cm3": 1.49, "formation_energy_eV_per_atom": -1.408, "band_gap_eV": 5.97, "least_direct_gap_eV": 5.97, "magnetic_order": "none"}, "notes_on_the_results": {"notes": ["Relaxed H₃PO₄: space group P2_1/c, 32 atoms in the primitive cell, 13.61 Å³ per atom, 1.49 g/cm³", "Neighbours: H1 and H3 have 1 O at 1.01 to 1.02 Å, and face 1 O at 1.62 to 1.68 Å (O–H···O 170 to 172°). H2 has 1 O at 0.99 Å, and faces 1 O at 1.91 Å (O–H···O 165°). P has 4 O at 1.52 to 1.59 Å. O1, O3 and O4 have 1 H at 0.99 to 1.02 Å and 1 P at 1.57 to 1.59 Å. O2 has 1 P at 1.52 Å.", "The strongest bonds, judged by their lengths, form separate H₃PO₄ groups, and the shortest contact between those is H–O at 1.62 Å. Between atoms other than H it is O–O at 2.63 Å.", "DFT ends in this structure from a learned potential's guess, which lay near the starting structure.", "Formation energy: −1.408 eV per atom, from H₂ molecules, black P (space group Cmce; measured enthalpies usually start from red P or else from white P, which lies higher) and O₂ molecules.", "Magnetism: no moments survive from a start with parallel spins.", "Band gap (revPBE): 5.97 eV, direct, at Γ."], "on_the_method": {"caveats": ["Its layers, chains or molecules are all but unbound in this functional, so its volume probably depends on where the relaxation stopped."]}}, "run_times": {"this_calculation": ["The learned potential PET-MAD, first guess at the structure, which DFT may not use (32 atoms): 15 s on 4 vCPUs (Intel Xeon).", "revPBE single point (32 atoms, 32 k-points, spin-polarised): 34 s on 4 vCPUs (Intel Xeon).", "revPBE relaxation, 3 runs (32 atoms): from 5 s (24 k-points, 2 steps) to 15 s (32 k-points, 19 steps) on 16 vCPUs, summing to 27 s.", "revPBE single point with band energies (32 atoms, 24 k-points, bands at 55 k-points): 8 s on 16 vCPUs (AMD EPYC).", "revPBE single point with band energies (32 atoms, 24 k-points, bands at 5 k-points): 25 s on 4 vCPUs (Intel Xeon).", "Together these used 14 vCPU-minutes."]}}